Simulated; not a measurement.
{"title": "Solution and diffusion of Cl in amorphous Ru₇₂B₂₈", "host": "amorphous Ru₇₂B₂₈", "guest": "Cl", "method": "Plane-wave PAW DFT in VASP 6.6.1, as means over periodic cells of 100 to 120 atoms that learned potentials quenched. The learned potential PET-MAD-S 1.6 mapped the guest's sites and hops. r²SCAN chose among them, and relaxed the lowest site and the highest saddle. PBEsol and RPBE are single points on those structures, scaled to their own volumes of the host, and may themselves prefer others. The searches, relaxations and vibrations used 400 eV, the k-point (¼, ¼, ¼), Gaussian smearing of 0.15 eV and, for most elements, cheaper PAW files. The final single points used 500 eV, a shifted 2×2×2 mesh and smearing of 0.1 eV, extrapolated to none, with the files B_GW, Cl_h, Ru_pv. Atoms were moved without spin. r²SCAN's final run was repeated from starting moments for the glass alone, and for another structure if that or a rough test of its own gained over 0.01 eV. The lower counts, and the other methods have no spin. r²SCAN favours moments, so a few μB in a cell needn't mean that the real glass is magnetic. The potential's own forces on the glass alone were subtracted from it, and we added weak springs against the glass's rearrangements, which it puts too low. Sites and tops were ranked by DFT's single points, less the potential's estimate of their further relaxation, and it also chose the steps of DFT's relaxations. The highest saddle was converged on DFT's forces, has a negative curvature along its mode, and was relaxed to both sides. The energies of the other sites and tops are r²SCAN's single points at structures that the potential relaxed, and so are too high, and can lie over the converged saddle. The chain's neighbours and jumps are all the potential's, and its sample of places is spread evenly over the potential's ranking.", "lab_check": "This sort of case hasn't been checked against measurements. For H in metallic glasses, the same calculation mostly gave barriers that were too high, by 30 to 80%, and too low a D.", "known_errors": "Six cells with H, O or F were repeated in r²SCAN in four ways: on a 3×3×3 mesh, at 600 eV with more exact PAW files, relaxed on the final settings, and in a second program (our DFT code). The activation energy of diffusion moved by at most 0.08 eV or 6%, and the solution energy by at most 0.03 eV or 14% for H, and 0.11 eV or 3% for O and F. The search can err by more. A harder map, from another seed, changed neither energy in three cells with H. In six with O or F it left the solution energy alone, and changed the activation energy by −7 to +3%, or once by −13% through a fall of the glass's own. In three with Cl it moved the solution energy by −0.9 to +0.2 eV (up to 70%), and the activation energy by −8 to +39%. Relaxing four more sites in DFT gave a lower total energy in 2 of 12 cells with O or F, by 8 and 24% of the activation energy, perhaps through falls of the glass's own. No other guest had these tests. They came before a further search, with the guest in each host atom's place, which a cell names if it had it. Between the cells of one glass, the activation energy of diffusion has a standard deviation of about 15%. The solution energy's is 0.06 eV for H in alloys and 0.2 eV in nitrides and carbides (of a typical 0.4 eV), 0.2 to 0.3 eV for N, O and F (about 10%), 0.3 to 0.4 eV for B, C and Cl (35 to 50%), and 0.2, 0.45 and 0.7 eV for He, S and Ar (about 20%). Br's is 0.7 eV, as large as its typical value. A smaller difference between two hosts may be chance.", "the_host": {"cells": "3 periodic cells with no surface, chosen from four or five for a low energy and no strong Bragg peak, though so small a cell can be partly ordered or demixed. Learned potentials quenched them from the melt (NEP89, under 1 GPa, at about 10, 40 and 600 K/ps). The learned PET-MAD-S 1.6 annealed each briefly and kept whichever of 270 or more local disturbances, swaps of unlike atoms among them, lowered it, and r²SCAN relaxed it to about zero stress, in our DFT code, which also gave its density and modulus. Such a glass can still settle further, and a deposited film can be more porous, less pure or crystalline.", "atoms_in_a_cell": {"B": 30, "Ru": 78}, "density_g_cm3": 10.73, "rough_bulk_modulus_GPa": 310.0}, "definitions": "The guest is one added, neutral atom in a cell of fixed size. No atom is taken out, so a slow reaction with the film could end lower. Its solution energy is that of the lowest site found, over the glass and one atom's share of Cl₂ gas, in the same method. The activation energy of permeation is that of the highest saddle on the lowest chain of hops found that repeats without end, in whichever direction is easiest, from the same zero, and can be negative. That of diffusion is the difference of the two. Both are for a dilute guest that has found the lowest site, with no pores, surfaces or other guests, and none of the three includes vibrations. A chain restores the glass once in each period, so any easier way that leaves it changed, as by trading places with its atoms, is missed. Sites at which the potential shows that the glass has had a fall of its own aren't used. Where DFT still finds that the glass's moves at the site or the saddle lower it without the guest, that energy counts from the lower glass. The guest's own damage can hide such a fall, and none is taken out of the total energies of the chain and the other places. Vibrations are the guest's own, harmonic, with the host held, and at the saddle the two highest count. All three can be real there, since the unstable mode also moves the host. A zero-point term is to be added to its energy. D can be off by several orders of magnitude, and by most when cold. It's the chain's mean squared jump times the quantum harmonic rate from the lowest site over the highest saddle, with no tunnelling, no other sites filled and no other saddles. Its mean over the cells is geometric. A partial volume comes from the rise in pressure and the host's rough bulk modulus, and so does the estimated change at a relaxed volume, which isn't included in any value. Neighbours are at most 15% farther than the nearest atom, or 28% once each distance is divided by the sum of the two covalent radii. atoms_near gives the x, y and z from the guest, in Å, of the atoms within 3.4 Å. Charges are Bader's.", "means_over_the_cells": {"solution_energy_eV": {"PBEsol": 1.71, "RPBE": 2.25}, "activation_energy_of_permeation_eV": {"r²SCAN": 4.56, "PBEsol": 4.22, "RPBE": 4.69}, "activation_energy_of_diffusion_eV": {"r²SCAN": 2.65, "PBEsol": 2.53, "RPBE": 2.42}, "zero-point_terms_eV": {"r²SCAN": {"solution_energy": 0.04, "activation_energy_of_permeation": 0.03, "activation_energy_of_diffusion": -0.01}}, "log10_of_D_in_m²_per_s": {"25 °C": {"r²SCAN": -51.8, "PBEsol": -49.7, "RPBE": -47.9, "spread": 3.9}, "100 °C": {"r²SCAN": -42.8, "PBEsol": -41.1, "RPBE": -39.7, "spread": 3.1}, "400 °C": {"r²SCAN": -26.8, "PBEsol": -25.9, "RPBE": -25.1, "spread": 1.7}}, "log10_of_the_ideal_gas's_pressure_in_bar_that_half_fills_the_lowest_site": {"25 °C": {"r²SCAN": 74.4, "PBEsol": 68.1, "RPBE": 86.5, "spread": 18.4}, "100 °C": {"r²SCAN": 61.4, "PBEsol": 56.4, "RPBE": 71.0, "spread": 14.7}, "400 °C": {"r²SCAN": 38.2, "PBEsol": 35.4, "RPBE": 43.5, "spread": 8.1}}}, "methods_agree_on_the_sign_of": {"solution_energy": true, "activation_energy_of_permeation": true}, "methods'_spread_as_a_%_of_the_activation_energy_of_diffusion": 9, "by_cell": {"cell 1": {"search": "On the potential, 220 starts, 100 shakes of the lower sites and 682 rough paths gave sites at 140 places over 1 Å apart, and 64 saddles. No saddles were found to join 28 of the paths that were refined, which count by their highest points. In its further search for the lowest site, 1038 starts had the guest in a host atom's place, and that atom in a hole beside it.", "solution_energy_eV": {"PBEsol": 1.48, "RPBE": 2.1}, "activation_energy_of_permeation_eV": {"r²SCAN": 4.58, "PBEsol": 4.37, "RPBE": 4.72}, "activation_energy_of_diffusion_eV": {"r²SCAN": 2.86, "PBEsol": 2.88, "RPBE": 2.63}, "r²SCAN": {"lowest_site": {"neighbours_Å": "Ru 2.24, Ru 2.27, Ru 2.30, Ru 2.39, Ru 2.68", "charge_e": -0.49, "cell's_moment_μB": {"with_the_guest": 0.0, "glass_alone": 0.0}, "wavenumbers_per_cm": "263, 323, 358", "partial_volume_Å³": 14.9, "estimated_change_at_a_relaxed_volume_eV": -0.26, "host's_largest_move_Å": "B 2.73", "without_the_guest": "the glass relaxes to another state, at +0.29 eV on the searches' settings", "atoms_near": "Ru 1.80 1.13 -0.70; Ru 0.58 -0.83 2.03; Ru -1.73 1.00 1.14; Ru 0.44 -0.70 -2.25; Ru -0.06 -2.64 -0.47; Ru -2.65 -0.70 -0.87; B 0.97 2.67 0.76; B 2.14 1.45 1.42; Ru -0.62 2.78 -0.75; B -2.42 1.46 -0.93; Ru -1.61 -2.02 1.52; B 1.90 -2.18 0.82; B -1.46 -1.92 -2.08; Ru 2.57 -1.52 -1.12; Ru -1.54 0.96 -2.74; Ru 0.56 1.79 2.79"}, "highest_saddle": {"neighbours_Å": "Ru 2.16, Ru 2.16, Ru 2.19, Ru 2.67", "charge_e": -0.51, "cell's_moment_μB": {"with_the_guest": 0.0, "glass_alone": 0.0}, "wavenumbers_per_cm": "94i, 359, 507", "partial_volume_Å³": 19.5, "estimated_change_at_a_relaxed_volume_eV": -0.4, "host's_largest_move_Å": "B 1.73", "without_the_guest": "the glass relaxes back", "atoms_near": "Ru -2.12 0.36 0.04; Ru 1.73 0.52 -1.19; Ru 1.19 -1.55 1.00; Ru -0.45 2.17 -1.48; B 2.33 0.29 1.33; Ru -1.34 -2.33 0.75; B -1.43 2.57 0.41; Ru -0.42 -0.76 2.84; Ru 0.08 -2.58 -1.46; Ru -0.17 -0.21 -3.08; B -2.15 0.55 2.31; Ru -0.65 2.14 2.42"}, "total_energies_over_the_lowest_site's_on_the_searches'_settings_eV": {"an_even_sample_of_the_places": [["5 Ru", 1.34], ["1 B, 7 Ru", 2.72], ["8 Ru", 2.37], ["1 B, 4 Ru", 2.51], ["7 Ru", 2.9], ["4 Ru", 2.77], ["7 Ru", 2.77], ["1 B, 5 Ru", 3.34], ["1 B, 7 Ru", 3.79], ["1 B, 5 Ru", 4.35]], "one_period_of_the_chain": [{"from": "6 Ru", "site_eV": 1.57, "jump_Å": 3.1, "through": "4 Ru", "converged_saddle_eV": 2.8}, {"from": "5 Ru", "site_eV": 1.98, "jump_Å": 2.3, "through": "5 Ru", "converged_saddle_eV": 2.65}, {"from": "1 B, 5 Ru", "site_eV": 2.75, "jump_Å": 3.5, "through": "6 Ru", "rough_path's_top_eV": 2.65}, {"from": "1 B, 6 Ru", "site_eV": 1.86, "jump_Å": 1.1, "through": "1 B, 5 Ru", "top_eV": 1.87}, {"from": "1 B, 5 Ru", "site_eV": 1.4, "jump_Å": 0.6, "through": "5 Ru", "top_eV": 2.03}, {"from": "5 Ru", "site_eV": 1.98, "jump_Å": 1.4, "through": "5 Ru", "top_eV": 3.15}, {"from": "5 Ru", "site_eV": 2.29, "jump_Å": 1.3, "through": "6 Ru", "top_eV": 2.84}, {"from": "7 Ru", "site_eV": 2.6, "jump_Å": 0.2, "through": "7 Ru", "top_eV": 2.69}, {"from": "7 Ru", "site_eV": 2.68, "jump_Å": 0.4, "through": "6 Ru", "top_eV": 2.6}, {"from": "6 Ru", "site_eV": 2.54, "jump_Å": 0.3, "through": "6 Ru", "top_eV": 2.51}, {"from": "6 Ru", "site_eV": 2.14, "jump_Å": 1.5, "through": "1 B, 4 Ru", "top_eV": 2.98}, {"from": "1 B, 5 Ru", "site_eV": 2.93, "jump_Å": 1.4, "through": "5 Ru", "top_eV": 2.94}, {"from": "8 Ru", "site_eV": 0.94, "jump_Å": 0.9, "through": "6 Ru", "top_eV": 2.86}, {"from": "6 Ru", "site_eV": 1.36, "jump_Å": 1.4, "through": "6 Ru", "top_eV": 1.91}, {"from": "7 Ru", "site_eV": 1.64, "jump_Å": 0.3, "through": "1 B, 7 Ru", "top_eV": 2.74}, {"from": "1 B, 7 Ru", "site_eV": 1.76, "jump_Å": 1.5, "through": "5 Ru", "top_eV": 2.52}, {"from": "5 Ru", "site_eV": 2.15, "jump_Å": 1.4, "through": "4 Ru", "top_eV": 2.36}, {"from": "6 Ru", "site_eV": 1.03, "jump_Å": 0.2, "through": "6 Ru", "top_eV": 2.84}, {"from": "6 Ru", "site_eV": 0.93, "jump_Å": 0.8, "through": "7 Ru", "top_eV": 1.62}]}}}, "cell 2": {"search": "On the potential, 220 starts, 100 shakes of the lower sites and 428 rough paths gave sites at 133 places over 1 Å apart, and 55 saddles. No saddles were found to join 12 of the paths that were refined, which count by their highest points. In its further search for the lowest site, 1036 starts had the guest in a host atom's place, and that atom in a hole beside it.", "solution_energy_eV": {"RPBE": 2.44}, "activation_energy_of_permeation_eV": {"r²SCAN": 4.54, "PBEsol": 4.07, "RPBE": 4.66}, "activation_energy_of_diffusion_eV": {"r²SCAN": 2.45, "PBEsol": 2.17, "RPBE": 2.22}, "r²SCAN": {"lowest_site": {"neighbours_Å": "Ru 2.30, Ru 2.30, Ru 2.32, Ru 2.33, Ru 2.49, Ru 2.85", "charge_e": -0.49, "cell's_moment_μB": {"with_the_guest": 0.0, "glass_alone": 0.0}, "wavenumbers_per_cm": "295, 308, 344", "partial_volume_Å³": 17.0, "estimated_change_at_a_relaxed_volume_eV": -0.32, "host's_largest_move_Å": "B 2.74", "without_the_guest": "the glass relaxes to another state, at +0.91 eV on the searches' settings"}, "highest_saddle": {"neighbours_Å": "B 1.82, Ru 2.24, Ru 2.25, Ru 2.30, Ru 2.51, Ru 2.76, Ru 2.79, Ru 2.87", "charge_e": -0.8, "cell's_moment_μB": {"with_the_guest": 0.0, "glass_alone": 0.0}, "wavenumbers_per_cm": "240, 278, 393", "partial_volume_Å³": 15.4, "estimated_change_at_a_relaxed_volume_eV": -0.27, "host's_largest_move_Å": "B 1.15", "without_the_guest": "the glass relaxes back"}, "total_energies_over_the_lowest_site's_on_the_searches'_settings_eV": {"an_even_sample_of_the_places": [["6 Ru", 1.19], ["6 Ru", 1.56], ["8 Ru", 2.17], ["1 B, 6 Ru", 2.06], ["5 Ru", 2.31], ["1 B, 5 Ru", 2.58], ["5 Ru", 3.13], ["1 B, 7 Ru", 3.4], ["6 Ru", 3.15], ["1 B, 6 Ru", 3.89]], "one_period_of_the_chain": [{"from": "7 Ru", "site_eV": 1.18, "jump_Å": 0.6, "through": "1 B, 7 Ru", "converged_saddle_eV": 2.39}, {"from": "1 B, 6 Ru", "site_eV": 1.54, "jump_Å": 1.3, "through": "6 Ru", "top_eV": 2.18}, {"from": "6 Ru", "site_eV": 2.19, "jump_Å": 1.0, "through": "6 Ru", "top_eV": 2.12}, {"from": "6 Ru", "site_eV": 1.83, "jump_Å": 0.1, "through": "6 Ru", "top_eV": 1.8}, {"from": "6 Ru", "site_eV": 1.72, "jump_Å": 0.4, "through": "7 Ru", "top_eV": 1.96}, {"from": "7 Ru", "site_eV": 2.0, "jump_Å": 0.2, "through": "7 Ru", "top_eV": 2.06}, {"from": "7 Ru", "site_eV": 2.05, "jump_Å": 1.1, "through": "7 Ru", "top_eV": 2.01}, {"from": "6 Ru", "site_eV": 1.86, "jump_Å": 1.4, "through": "4 Ru", "top_eV": 2.2}, {"from": "6 Ru", "site_eV": 1.28, "jump_Å": 1.6, "through": "5 Ru", "top_eV": 1.61}, {"from": "6 Ru", "site_eV": 1.19, "jump_Å": 0.4, "through": "6 Ru", "top_eV": 1.62}, {"from": "6 Ru", "site_eV": 1.65, "jump_Å": 0.2, "through": "6 Ru", "top_eV": 1.85}, {"from": "6 Ru", "site_eV": 1.93, "jump_Å": 1.6, "through": "6 Ru", "top_eV": 2.39}, {"from": "4 Ru", "site_eV": 1.9, "jump_Å": 2.3, "through": "5 Ru", "top_eV": 2.18}, {"from": "7 Ru", "site_eV": 1.24, "jump_Å": 1.1, "through": "6 Ru", "top_eV": 1.53}, {"from": "6 Ru", "site_eV": 1.49, "jump_Å": 1.1, "saddle": "none on the potential"}, {"from": "4 Ru", "site_eV": 2.26, "jump_Å": 0.4, "through": "4 Ru", "top_eV": 2.25}, {"from": "1 B, 5 Ru", "site_eV": 2.07, "jump_Å": 0.4, "through": "1 B, 5 Ru", "top_eV": 2.22}, {"from": "1 B, 5 Ru", "site_eV": 2.18, "jump_Å": 1.3, "through": "1 B, 4 Ru", "top_eV": 2.3}, {"from": "6 Ru", "site_eV": 1.54, "jump_Å": 1.8, "through": "5 Ru", "top_eV": 2.0}, {"from": "1 B, 6 Ru", "site_eV": 1.76, "jump_Å": 0.2, "through": "1 B, 6 Ru", "top_eV": 1.75}]}}}, "cell 3": {"search": "On the potential, 220 starts, 100 shakes of the lower sites and 691 rough paths gave sites at 101 places over 1 Å apart, and 51 saddles. No saddles were found to join 25 of the paths that were refined, which count by their highest points. Of its 305 minima, 72 weren't used, as the glass there had made a move that, on the potential, also lowers it without the guest. In its further search for the lowest site, 1040 starts had the guest in a host atom's place, and that atom in a hole beside it.", "solution_energy_eV": {"PBEsol": 1.75, "RPBE": 2.21}, "no_activation_energy": "DFT converged no saddle at the highest top of the lowest chain. r²SCAN's single point at the potential's structure for that top lies 3.49 eV over the lowest site, in total energy on the searches' settings.", "r²SCAN": {"lowest_site": {"neighbours_Å": "Ru 2.32, Ru 2.40, Ru 2.41, Ru 2.49, Ru 2.91, Ru 2.92, Ru 2.93", "charge_e": -0.47, "cell's_moment_μB": {"with_the_guest": 0.0, "glass_alone": 0.0}, "wavenumbers_per_cm": "173, 216, 289", "partial_volume_Å³": 18.3, "estimated_change_at_a_relaxed_volume_eV": -0.4, "host's_largest_move_Å": "Ru 2.88", "without_the_guest": "the glass relaxes to another state, at +1.31 eV on the searches' settings"}, "total_energies_over_the_lowest_site's_on_the_searches'_settings_eV": {"an_even_sample_of_the_places": [["5 Ru", 0.97], ["1 B, 5 Ru", 1.52], ["6 Ru", 1.58], ["7 Ru", 2.57], ["6 Ru", 1.91], ["1 B, 5 Ru", 2.19], ["6 Ru", 2.61], ["4 Ru", 2.25], ["6 Ru", 3.25], ["2 B, 5 Ru", 3.91]]}}}}, "doubts": ["Some of these results are doubtful; see the notes after them."], "notes_on_the_results": {"doubts": ["In cell 1, at the lowest site one of the host's B atoms has moved 2.7 Å, to another place. The search can miss lower sites of that sort, and the way to this one wasn't calculated.", "In cell 1, DFT didn't join one of the chain's converged saddles to both sites of its hop, so that hop may have a higher one.", "In cell 2, at the lowest site one of the host's B atoms has moved 2.7 Å, to another place. The search can miss lower sites of that sort, and the way to this one wasn't calculated.", "In cell 2, the motion across the highest saddle is chiefly that of the host's atoms, so the guest's own vibrations give a poor prefactor.", "In cell 3, the guest at another site set off a fall of the glass's own, of 0.30 eV in r²SCAN on the searches' settings, so this cell isn't fully settled. Counted from that lower glass, the site was less deep.", "In cell 3, at the lowest site one of the host's Ru atoms has moved 2.9 Å, to another place. The search can miss lower sites of that sort, and the way to this one wasn't calculated.", "The mean activation energies are over only 2 of the 3 cells."]}, "run_times": ["r²SCAN relaxation of the glass alone, in VASP, 3 runs (108 atoms): 470 to 600 s each on 16 vCPUs (AMD EPYC, Intel Xeon).", "a map of the guest's sites and hops on the learned potential PET-MAD-S 1.6, 3 runs (109 atoms): 6,511 to 7,966 s each on 32 vCPUs (AMD EPYC, Intel Xeon).", "r²SCAN single points, relaxations and vibrations at the guest's sites, in VASP, 8 runs (109 atoms): 632 to 3,136 s each on 32 vCPUs (AMD EPYC, Intel Xeon).", "final r²SCAN single point without spin, in VASP, 13 runs (108 to 109 atoms): 1,100 to 1,876 s each on 32 vCPUs (AMD EPYC, Intel Xeon).", "final r²SCAN single point with spin, in VASP, 3 runs (108 atoms): 2,206 to 3,525 s each on 32 vCPUs (AMD EPYC, Intel Xeon).", "r²SCAN single points with and without spin, in VASP, 10 runs (108 to 109 atoms): 547 to 1,019 s each on 16 vCPUs (AMD EPYC, Intel Xeon).", "final PBEsol single point without spin, in VASP, 13 runs (108 to 109 atoms): 320 to 724 s each on 32 vCPUs (AMD EPYC, Intel Xeon).", "final RPBE single point without spin, in VASP, 13 runs (108 to 109 atoms): 473 to 791 s each on 32 vCPUs (AMD EPYC, Intel Xeon).", "r²SCAN relaxation of the glass with its guest taken out, in VASP, 25 runs (108 atoms): 475 to 2,144 s each on 16 vCPUs (AMD EPYC, Intel Xeon).", "r²SCAN single points, saddles and vibrations along the guest's chains of hops, in VASP, 3 runs (109 atoms): 19,244 to 29,398 s each on 32 vCPUs (AMD EPYC, Intel Xeon).", "the guest in the host's atoms' places, on the learned potential PET-MAD-S 1.6, 3 runs (109 atoms): 1,748 to 4,558 s each on 32 vCPUs (AMD EPYC, Intel Xeon).", "r²SCAN single points of the guest's gas or crystal, in VASP (2 atoms): 239 s on 16 vCPUs (AMD EPYC).", "PBEsol single points of the guest's gas or crystal, in VASP (2 atoms): 205 s on 16 vCPUs (AMD EPYC).", "RPBE single points of the guest's gas or crystal, in VASP (2 atoms): 205 s on 16 vCPUs (AMD EPYC)."]}